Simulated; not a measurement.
{"formula": "La2PdCuGe4", "space_group": "Amm2", "property": "plasma frequency and Fermi velocity", "method": {"name": "r²SCAN", "program": "The DFT code and BoltzTraP2 26.3.1", "known_error": "In our tests on 28 metals, its plasma frequencies missed the measured ones by 13% in the median and were mostly too high, most of all in the magnets Fe and FeSn, at 1.7 and 2.6 times the measured."}, "notes": ["BoltzTraP2 interpolated the bands from 1454 irreducible k-points. The sums over the Fermi surface are at 300 K, without spin–orbit coupling. The plasma frequency is Drude's, unscreened. All electrons are taken to have one mean free path λ, which isn't calculated. Correlations that make electrons heavier are left out."], "structure": {"cell": {"a": 4.322, "b": 4.403, "c": 17.356}, "sites": [["La", "2a", 0, 0, 0], ["La", "2b", 0.5, 0, 0.2136], ["Pd", "2a", 0, 0, 0.7901], ["Cu", "2b", 0.5, 0, 0.4326], ["Ge", "2a", 0, 0, 0.3606], ["Ge", "2a", 0, 0, 0.6471], ["Ge", "2b", 0.5, 0, 0.5702], ["Ge", "2b", 0.5, 0, 0.8627]], "relaxed_in": "r²SCAN", "starting_structure": "a calculated one from the Open Quantum Materials Database"}, "values": {"plasma_frequency_eV": 3.28, "rms_fermi_velocity_1e5_m_per_s": 5.1, "resistivity_times_mean_free_path_1e-16_ohm_m2": 25.7, "lowest_plasma_frequency_eV": 2.58, "highest_plasma_frequency_eV": 3.73, "resistivity_times_mean_free_path_along_best_axis_1e-16_ohm_m2": 21.3, "resistivity_times_mean_free_path_along_worst_axis_1e-16_ohm_m2": 35.1}, "ground_state": {"method": "r²SCAN", "program": "dft", "energy_above_hull_meV_per_atom": 0, "magnetic_order": "none"}, "notes_on_the_results": {"notes": ["The plasma frequency is 3.73 eV along b, 3.41 along a and 2.58 along c, with a root mean square of 3.28. On their own k-mesh, these sums have 0.33 states per eV and atom at the Fermi level.", "The resistivity times λ is 21.3 × 10⁻¹⁶ Ω m² along b, 24.1 along a and 35.1 along c, with a harmonic mean of 25.7."]}, "run_times": {"this_property": ["r²SCAN single point with band energies (8 atoms, 270 k-points, bands at 88 k-points): 27 s on 4 vCPUs (AMD EPYC).", "r²SCAN single point with band energies, 6 runs (8 atoms, 270 k-points): from 14 s (bands at 216 k-points) to 40 s (bands at 1,454 k-points) on 16 vCPUs (AMD EPYC), summing to 2.5 min.", "BoltzTraP2, band interpolation and Boltzmann transport, 4 runs (8 atoms, 5 bands): from 5 s (88 irreducible k-points) to 15 s (1,454 irreducible k-points) on 4 vCPUs (AMD EPYC), summing to 32 s.", "Together these used 43 vCPU-minutes."]}}